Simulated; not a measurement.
{"formula": "SrNb2V2O11", "space_group": "Cm", "property": "surface energy and band edges", "of": {"face": "(0 0 1)", "terminations": ["half a plane of SrO2, with V at 1.62 Å and 2 O at 1.99 Å beneath it as cut", "half a plane of SrO2, with V at 1.62 Å and O at 1.85 Å beneath it as cut"]}, "method": {"name": "r²SCAN on a slab", "program": "dft"}, "notes": ["The cut leaves half of one plane on each side, and a face that ends in a whole plane can have very different values.", "The cut breaks 17.0 Sr–O (2.57 to 2.94 Å) bonds per nm², for the two new faces together.", "The slab's two sides differ, so its energy and stress are their means, and any pair of numbers is in the order of the terminations.", "The slab is bare and stoichiometric. A learned potential (PET-OMat) chose its cut.", "The remaining notes are on the crystal's structure and ground state.", "In our tests on thirteen oxides of pentavalent V, the gap in r²SCAN was from 13% narrower than the measured one to 30% wider, and more often wider."], "caution": "Some of these results are doubtful; see the notes after them.", "values": {"mean_surface_energy_J_per_m2": null, "ionisation_energy_eV": null, "electron_affinity_eV": null}, "structure": {"cell": {"a": 9.526, "b": 5.552, "c": 9.504, "beta": 109.22}, "sites": [["Sr", "2a", 0, 0, 0], ["Nb", "2a", 0.0863, 0, 0.3896], ["Nb", "2a", 0.8271, 0, 0.6116], ["V", "2a", 0.3659, 0, 0.185], ["V", "2a", 0.5735, 0, 0.8157], ["O", "2a", 0.2326, 0, 0.2714], ["O", "2a", 0.2718, 0, 1.0063], ["O", "2a", 0.5986, 0, -0.0057], ["O", "2a", 0.7466, 0, 0.7896], ["O", "2a", 0.9269, 0, 0.4687], ["O", "4b", 0.192, 0.2505, 0.5164], ["O", "4b", 0.4745, 0.2593, 0.2262], ["O", "4b", 0.4743, 0.2592, 0.7445]], "relaxed_in": "r²SCAN", "starting_structure": "a calculated one from the Open Quantum Materials Database", "slab": {"atoms": 96, "thickness_A": 26.9, "surface_cell": {"a": 5.51, "b": 9.59, "gamma": 89.5}}}, "ground_state": {"method": "r²SCAN", "program": "dft", "energy_above_hull_meV_per_atom": 0, "magnetic_order": "none"}, "notes_on_the_results": {"notes": ["As cut, the slab has an electric field inside, from a polar cut or from charge that passes between its sides, and it wasn't relaxed. Another termination of this face needn't have one. Such a field tilts a slab's levels, and makes its energy depend on its thickness. So its figures are unreliable, and none is given as a value."], "on_the_method": {"known_error": "None applies, since it gives no value."}}, "run_times": {"this_property": ["The learned potential PET-OMat, first guess at the structure, which DFT may not use (16 atoms): 14 s on 4 vCPUs (Intel Xeon).", "The learned potential PET-OMat, screening and relaxations of candidate slabs, 6 runs (at most 128 atoms): from 4.5 min (1 face) to 19 min (13 faces) on 16 vCPUs, summing to 47 min.", "r²SCAN single point, 20 runs: from 15 s (32 atoms, 36 k-points) to 15 min (160 atoms, 25 k-points, cell with vacuum) on 16 vCPUs (AMD EPYC), summing to 64 min.", "r²SCAN single point, 4 runs (16 atoms): from 22 s (56 k-points) to 35 s (72 k-points) on 4 vCPUs (AMD EPYC), summing to 1.8 min.", "r²SCAN single point with band energies (16 atoms, 32 k-points, bands at 1 k-point): 11 s on 4 vCPUs (AMD EPYC).", "HSE06 single point (16 atoms, 32 k-points): 21 s on 16 vCPUs (AMD EPYC).", "Together these used 30 vCPU-hours.", "These runs were for 7 cuts of its faces together."]}}